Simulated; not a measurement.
{"material": "VN on BeTe(110)", "family": "semiconductors under one contact", "design": {"semiconductor": "BeTe", "face": "(110)", "contact": "VN"}, "name": "VN on BeTe(110)", "semiconductor": "BeTe", "semiconductor_face": "(110)", "contact": "VN", "contact_structure": "rock salt", "contact_space_group": "Fm-3m", "spin": "none, so any magnetic order is left out", "terminating_element": null, "segregated_element": null, "method": "Periodic cells of alternating semiconductor and contact, each with two interfaces and its own orientation of the contact, which takes the strain. The learned potential PET-MAD chose each cell's endings and arrangement. Our DFT code then relaxed all but the semiconductor's middle in r²SCAN (PAW, 480 eV). A barrier joins r²SCAN's Fermi level to the bulk's HSE06 band edges through the electrostatic potential in that middle, with spin–orbit coupling in the valence edge. It and the interface energy are means of the cell's two interfaces. The interface energy is against the bulk semiconductor and a bulk supercell of the strained contact that is free to distort, at the chemical potentials given, which are in the middle of any range that is left free, and against the pure element for any added atoms. That supercell has the area in which the cell was searched, and is at least 8 Å thick. The interface energy with no reservoir has each cell at the potentials that favour it least, of those that the two crystals allow. A relaxation has settled once its forces are under 0.12 eV/Å and the next step promises under 0.03 eV, or once they are under 0.35 eV/Å and two steps have gained under 0.03 eV.", "check_against_measurements": {"summary": "The calculated electron barriers were compared with 84 published values, for cleanly laid metals and a few silicides on 16 semiconductors, and their difference between two semiconductors under one contact was 0.42 eV off (root mean square), or 0.38 eV without two partly finished cases. Diamond, SiC, GaN and ZnO were then set aside, as their barriers had been 0.6 to 1.2 eV off in separate checks of changing the contact, and on the other eleven it was 0.30 eV off, against 0.58 eV for predicting none, with barriers that were 0.16 eV too low on average, and nearly 0.4 eV on ZnS, ZnTe and CdTe. The difference between two contacts on one III–V crystal was worse than predicting none, and so was that between two nitrides or other such compounds on Si or Ge. On Ge, counting a later comparison, six of the seven contacts that were calculated under 0.35 eV measure 0.49 to 0.60. The ordered alloys, InAs, GaSb, AlSb, AlP, BP, BAs, BeTe, CdSe, the polar faces of CdS, compound contacts on any of these but Si and Ge, hole barriers, interface energies and the effect of changing the face are unchecked.", "properties": {"electron barrier": {"bar": "missed, with an error in a change of 0.42 eV, against a bar of 0.40 and 1.50 for predicting no change, once two partly finished cases are counted", "least_change_taken_as_resolved": "0.45 eV"}}, "failed": {"a barrier's change between two contacts on one III–V crystal": "an error in a change of 0.22 eV, against a bar of 0.40 and 0.17 for predicting no change", "a barrier's change between two nitrides or other such compounds on Si or Ge": "an error in a change of 0.36 eV, against a bar of 0.40 and 0.26 for predicting no change"}}, "notes": ["every interface is clean and at 0 K; the search lets the outer 3 to 4 Å of each crystal mix, which for a reactive metal can take up most or all of the contact, as that may be only 11 Å thick", "the search is short and can miss the lowest arrangement, and the barriers have no image lowering or band bending", "the k-mesh is shifted to leave out the zone's centre, so states at a band's very edge aren't sampled; a negative barrier means that the Fermi level lies in the band, and its size is rough", "VASP supplied the band edges' small steps from the k-mesh to the true extrema, and the spin–orbit shift"], "caution": "Some of these results are doubtful; see the notes after them.", "electron_barrier_eV": 1.95, "hole_barrier_eV": 0.46, "hse06_band_gap_eV": 2.41, "interface_energy_J_per_m2": 1.25, "interface_energy_with_no_reservoir_J_per_m2": 1.49, "values_are": "means over the cells", "cells_without_a_result": 0, "barrier_standard_error_eV": 0.13, "barrier_standard_error_is": "from the difference between a cell's two interfaces", "chemical_potentials_against_the_elements_eV": {"Be": -0.47, "Te": -0.47, "V": -1.15, "N": -1.15}, "cells": [{"contact_face": "(110)", "contact_strains_percent": [-2.4, -2.4], "area_angstrom2": 45.3, "formula": "Be28N34Te28V33", "electron_barrier_eV": 1.85, "hole_barrier_eV": 0.56, "interface_energy_J_per_m2": 1.11, "k_mesh": [4, 4, 1], "largest_force_eV_per_angstrom": 0.104, "relaxation_settled": true, "thickest_mixed_layer_angstrom": 0.0, "contact_atoms": 67, "contact_atoms_over_3.6_angstrom_from_the_semiconductors": 48, "structure_from_the_learned_potential": {"lattice_angstrom": [[4.002, 5.66, 0.0], [-4.002, 5.66, 0.0], [2.016, -0.647, 41.522]], "species": ["V", "V", "V", "N", "N", "N", "N", "V", "N", "N", "N", "N", "V", "V", "V", "V", "V", "V", "V", "N", "N", "N", "N", "Be", "Be", "Te", "Te", "Te", "Te", "Be", "Be", "Be", "Be", "Te", "Te", "Te", "Te", "Be", "Be", "Te", "Te", "Be", "Be", "Te", "Te", "Be", "Be", "Te", "Te", "Be", "Be", "Te", "Te", "Be", "Be", "Te", "Te", "Be", "Be", "Te", "Te", "Be", "Be", "Te", "Te", "Be", "Be", "Be", "Be", "Te", "Te", "Be", "Be", "Te", "Te", "Te", "Te", "Be", "Be", "N", "N", "V", "V", "N", "N", "V", "V", "N", "N", "V", "V", "V", "V", "V", "V", "N", "N", "N", "N", "N", "N", "N", "N", "V", "V", "V", "V", "N", "N", "N", "N", "V", "V", "V", "V", "N", "N", "N", "N", "V", "V", "V", "V"], "cartesian_positions_angstrom": [[0.01, 5.534, -17.03], [0.01, 11.185, -16.994], [-0.0, 2.485, -16.986], [-1.989, 5.462, -16.852], [2.003, 5.461, -16.852], [-1.998, 8.287, -16.922], [2.002, 8.287, -16.921], [-0.001, 8.151, -16.892], [0.004, 4.027, -15.511], [0.006, 9.68, -15.5], [0.006, 1.19, -15.428], [0.007, 6.874, -15.453], [-2.007, 3.932, -15.258], [1.998, 6.961, -15.253], [2.017, 3.933, -15.259], [-1.984, 6.963, -15.25], [0.004, 10.997, -14.22], [0.005, 5.452, -14.216], [0.004, 2.664, -14.178], [2.009, 5.439, -14.037], [-1.995, 5.438, -14.038], [2.045, 8.238, -13.833], [-2.032, 8.241, -13.832], [1.962, 8.5, -12.222], [-1.947, 8.502, -12.222], [0.006, 4.205, -11.794], [0.007, 9.88, -11.79], [-1.996, 7.076, -10.085], [2.005, 7.075, -10.085], [0.005, 11.36, -9.916], [0.004, 5.731, -9.872], [-1.991, 8.473, -8.044], [1.996, 8.472, -8.044], [0.003, 4.228, -7.974], [0.004, 9.898, -7.972], [-2.001, 7.075, -6.004], [2.001, 7.075, -6.004], [-4.002, 5.66, -6.004], [0.0, 5.66, -6.004], [0.0, 9.905, -4.002], [0.0, 4.245, -4.002], [-2.001, 8.49, -4.002], [-2.001, 2.83, -4.002], [-2.001, 7.075, -2.001], [2.001, 7.075, -2.001], [0.0, 0.0, -2.001], [0.0, 5.66, -2.001], [0.0, 9.905, 0.0], [0.0, 4.245, 0.0], [2.001, 2.83, 0.0], [-2.001, 2.83, 0.0], [-2.001, 7.075, 2.001], [2.001, 7.075, 2.001], [-4.002, 5.66, 2.001], [0.0, 5.66, 2.001], [0.0, 9.905, 4.002], [0.0, 4.245, 4.002], [2.001, 2.83, 4.002], [-2.001, 2.83, 4.002], [-2.001, 7.075, 6.004], [2.001, 7.075, 6.004], [-4.002, 5.66, 6.004], [0.0, 5.66, 6.004], [-0.002, 4.246, 8.011], [-0.002, 9.907, 8.012], [-2.004, 8.492, 8.001], [1.998, 8.492, 8.001], [-0.006, 5.656, 10.028], [-0.006, 11.317, 10.028], [-2.006, 7.07, 9.993], [1.996, 7.071, 9.992], [1.993, 8.491, 11.963], [-2.009, 8.491, 11.964], [-0.006, 4.26, 12.041], [-0.006, 9.921, 12.042], [1.995, 7.224, 14.062], [-2.007, 7.224, 14.062], [-0.008, 5.68, 14.114], [-0.008, 11.341, 14.114], [-0.007, 10.538, 15.587], [-0.007, 4.878, 15.587], [1.992, 4.907, 15.897], [-2.01, 4.907, 15.897], [-2.01, 3.4, 17.011], [1.992, 3.4, 17.012], [-0.011, 9.277, 17.149], [-0.011, 3.616, 17.149], [1.994, 6.292, 17.108], [-2.009, 6.292, 17.107], [-0.009, 0.486, 17.247], [-0.009, 6.146, 17.246], [1.997, 7.737, 18.387], [-2.006, 7.735, 18.388], [-2.002, 4.822, 18.534], [2.0, 4.821, 18.534], [-0.005, 2.047, 18.549], [-0.005, 7.707, 18.549], [-0.002, 4.837, 18.678], [-0.002, 10.497, 18.678], [-2.014, 3.386, 20.003], [-1.998, 6.255, 20.065], [1.988, 3.391, 20.004], [2.004, 6.257, 20.075], [-0.003, 6.408, 20.168], [-0.02, 8.955, 20.187], [-0.006, 0.748, 20.169], [-0.022, 3.295, 20.188], [0.018, 10.513, 21.549], [0.023, 2.013, 21.718], [0.02, 4.853, 21.549], [0.023, 7.674, 21.718], [-1.971, 7.715, 21.504], [2.028, 4.664, 21.555], [2.03, 7.724, 21.523], [-1.974, 4.658, 21.55], [2.019, 6.22, 23.004], [-1.989, 3.387, 23.133], [-1.983, 6.207, 22.979], [2.013, 3.364, 23.121], [0.004, 3.58, 23.129], [0.014, 6.15, 23.185], [0.008, 9.242, 23.128], [0.02, 0.492, 23.185]]}, "structure_relaxed_in_r2scan": {"lattice_angstrom": [[4.002, 5.66, 0.0], [-4.002, 5.66, 0.0], [1.99, -0.42, 41.653]], "species": ["V", "V", "V", "N", "N", "N", "N", "V", "N", "N", "N", "N", "V", "V", "V", "V", "V", "V", "V", "N", "N", "N", "N", "Be", "Be", "Te", "Te", "Te", "Te", "Be", "Be", "Be", "Be", "Te", "Te", "Te", "Te", "Be", "Be", "Te", "Te", "Be", "Be", "Te", "Te", "Be", "Be", "Te", "Te", "Be", "Be", "Te", "Te", "Be", "Be", "Te", "Te", "Be", "Be", "Te", "Te", "Be", "Be", "Te", "Te", "Be", "Be", "Be", "Be", "Te", "Te", "Be", "Be", "Te", "Te", "Te", "Te", "Be", "Be", "N", "N", "V", "V", "N", "N", "V", "V", "N", "N", "V", "V", "V", "V", "V", "V", "N", "N", "N", "N", "N", "N", "N", "N", "V", "V", "V", "V", "N", "N", "N", "N", "V", "V", "V", "V", "N", "N", "N", "N", "V", "V", "V", "V"], "cartesian_positions_angstrom": [[0.005, 5.51, -17.07], [0.004, 11.188, -17.02], [-0.0, 2.5, -17.062], [-1.996, 5.434, -16.846], [2.0, 5.433, -16.847], [-2.002, 8.269, -16.967], [2.006, 8.269, -16.966], [0.006, 8.18, -16.839], [0.002, 4.01, -15.569], [0.003, 9.679, -15.529], [0.003, 1.188, -15.432], [0.003, 6.842, -15.455], [-1.953, 3.867, -15.287], [1.963, 6.973, -15.242], [1.958, 3.863, -15.29], [-1.957, 6.982, -15.246], [0.003, 10.973, -14.255], [-0.0, 5.402, -14.251], [0.002, 2.681, -14.181], [2.019, 5.408, -14.106], [-2.016, 5.409, -14.105], [2.05, 8.169, -13.809], [-2.049, 8.167, -13.805], [1.95, 8.502, -12.217], [-1.951, 8.502, -12.214], [-0.0, 4.237, -11.816], [0.0, 9.884, -11.802], [-2.003, 7.076, -10.064], [2.002, 7.078, -10.063], [-0.001, 11.351, -9.91], [-0.0, 5.73, -9.856], [-1.996, 8.476, -8.033], [1.994, 8.479, -8.032], [0.001, 4.229, -7.971], [-0.002, 9.899, -7.972], [-2.001, 7.075, -6.004], [2.001, 7.075, -6.004], [-4.002, 5.66, -6.004], [0.0, 5.66, -6.004], [0.0, 9.905, -4.002], [0.0, 4.245, -4.002], [-2.001, 8.49, -4.002], [-2.001, 2.83, -4.002], [-2.001, 7.075, -2.001], [2.001, 7.075, -2.001], [0.0, 0.0, -2.001], [0.0, 5.66, -2.001], [0.0, 9.905, 0.0], [0.0, 4.245, 0.0], [2.001, 2.83, 0.0], [-2.001, 2.83, 0.0], [-2.001, 7.075, 2.001], [2.001, 7.075, 2.001], [-4.002, 5.66, 2.001], [0.0, 5.66, 2.001], [0.0, 9.905, 4.002], [0.0, 4.245, 4.002], [2.001, 2.83, 4.002], [-2.001, 2.83, 4.002], [-2.001, 7.075, 6.004], [2.001, 7.075, 6.004], [-4.002, 5.66, 6.004], [0.0, 5.66, 6.004], [-0.0, 4.246, 8.006], [0.0, 9.904, 8.004], [-2.002, 8.49, 7.993], [2.002, 8.49, 7.992], [-0.0, 5.661, 10.014], [-0.001, 11.321, 10.012], [-2.002, 7.075, 9.984], [2.001, 7.077, 9.985], [2.0, 8.528, 11.919], [-2.002, 8.528, 11.918], [-0.001, 4.27, 12.036], [-0.001, 9.932, 12.035], [1.998, 7.237, 14.011], [-2.004, 7.238, 14.012], [-0.002, 5.723, 14.104], [-0.003, 11.383, 14.104], [-0.003, 10.718, 15.626], [-0.003, 5.058, 15.626], [2.0, 5.145, 15.949], [-2.003, 5.144, 15.947], [-2.004, 3.598, 17.024], [1.998, 3.601, 17.027], [-0.002, 9.489, 17.244], [-0.004, 3.829, 17.244], [1.999, 6.498, 17.206], [-2.003, 6.495, 17.206], [-0.002, 0.66, 17.358], [-0.001, 6.321, 17.358], [1.997, 7.994, 18.392], [-2.006, 7.991, 18.389], [-2.006, 5.02, 18.607], [1.996, 5.024, 18.608], [-0.003, 2.223, 18.672], [-0.002, 7.883, 18.672], [-0.004, 5.018, 18.803], [-0.005, 10.679, 18.804], [-2.005, 3.553, 20.069], [-2.006, 6.443, 20.121], [1.997, 3.565, 20.064], [1.997, 6.442, 20.141], [-0.011, 6.548, 20.306], [-0.004, 9.16, 20.306], [-0.001, 0.888, 20.308], [-0.0, 3.497, 20.305], [-0.007, 10.699, 21.654], [-0.008, 2.201, 21.813], [-0.008, 5.039, 21.653], [-0.012, 7.86, 21.811], [-2.014, 7.882, 21.566], [1.997, 4.894, 21.581], [1.99, 7.888, 21.594], [-2.005, 4.896, 21.564], [1.991, 6.446, 23.124], [-2.01, 3.614, 23.194], [-2.011, 6.419, 23.068], [1.991, 3.589, 23.181], [-0.027, 3.804, 23.238], [-0.019, 6.318, 23.29], [0.0, 9.46, 23.24], [-0.002, 0.66, 23.29]]}}, {"contact_face": "(100)", "contact_strains_percent": [3.5, -2.4], "area_angstrom2": 68.0, "formula": "Be39N54Te41V54", "electron_barrier_eV": 1.98, "hole_barrier_eV": 0.43, "interface_energy_J_per_m2": 1.29, "rough_electron_barriers_at_the_semiconductors_upper_and_lower_faces_from_the_field_in_its_middle_eV": [1.74, 2.22], "k_mesh": [6, 2, 1], "largest_force_eV_per_angstrom": 0.226, "relaxation_settled": false, "thickest_mixed_layer_angstrom": 0.0, "contact_atoms": 108, "contact_atoms_over_3.6_angstrom_from_the_semiconductors": 87, "structure_from_the_learned_potential": {"lattice_angstrom": [[0.0, 5.66, 0.0], [-12.007, 0.0, 0.0], [2.868, -1.998, 42.638]], "species": ["N", "N", "N", "N", "N", "N", "V", "N", "V", "N", "V", "V", "V", "V", "V", "V", "V", "V", "V", "V", "V", "N", "N", "V", "V", "V", "N", "N", "N", "N", "N", "N", "Te", "Te", "Te", "Be", "Be", "Te", "Be", "Be", "Be", "Te", "Te", "Te", "Te", "Be", "Te", "Be", "Be", "Be", "Be", "Be", "Te", "Te", "Te", "Te", "Te", "Te", "Be", "Be", "Be", "Te", "Te", "Te", "Be", "Be", "Be", "Te", "Te", "Te", "Be", "Be", "Be", "Te", "Te", "Te", "Be", "Be", "Be", "Te", "Te", "Te", "Be", "Be", "Be", "Te", "Te", "Te", "Be", "Be", "Be", "Te", "Te", "Te", "Be", "Be", "Be", "Te", "Te", "Te", "Be", "Be", "Be", "Be", "Be", "Be", "Te", "Te", "Te", "Te", "Te", "Be", "N", "N", "N", "N", "N", "V", "N", "V", "V", "V", "V", "V", "V", "N", "N", "V", "N", "N", "V", "N", "V", "N", "V", "V", "N", "N", "V", "V", "N", "N", "N", "N", "N", "N", "N", "N", "V", "V", "V", "V", "V", "V", "V", "V", "N", "N", "N", "N", "N", "N", "N", "N", "V", "V", "V", "V", "V", "V", "V", "V", "N", "N", "N", "N", "N", "N", "N", "N", "V", "V", "V", "V", "V", "V", "V", "V"], "cartesian_positions_angstrom": [[-8.093, 4.92, -18.978], [-10.994, 4.918, -18.948], [-7.953, 2.092, -18.968], [-4.949, 4.924, -18.929], [-11.128, 2.092, -18.904], [-5.064, 2.106, -18.917], [-9.551, 0.868, -18.952], [-2.084, 4.941, -18.895], [-6.505, 0.511, -18.909], [-1.983, 2.079, -18.888], [-9.557, 3.394, -18.87], [-0.536, 0.531, -18.789], [-6.502, 3.584, -18.816], [-3.547, 0.865, -18.76], [-0.56, 3.564, -18.748], [-3.506, 3.431, -18.721], [-7.987, 4.872, -17.086], [-11.076, 4.852, -17.027], [-5.074, 4.862, -17.003], [-1.985, 4.838, -16.964], [-8.105, 2.168, -17.049], [-9.503, 0.689, -17.019], [-6.571, 0.671, -17.0], [-2.08, 2.198, -16.861], [-10.923, 2.203, -16.904], [-5.028, 2.228, -16.881], [-3.554, 0.683, -16.877], [-0.51, 0.65, -16.884], [-9.508, 3.568, -16.807], [-6.566, 3.528, -16.781], [-0.504, 3.503, -16.698], [-3.544, 3.555, -16.672], [-10.116, 1.546, -14.145], [-5.882, 1.539, -14.144], [-2.001, 1.486, -14.013], [-11.992, 0.367, -13.491], [-4.013, 0.362, -13.476], [-8.0, 4.313, -12.148], [-9.929, 2.876, -12.063], [-6.077, 2.868, -12.063], [-1.999, 2.898, -11.964], [-11.994, 4.254, -11.938], [-4.012, 4.249, -11.93], [-9.983, 1.42, -10.04], [-6.016, 1.417, -10.037], [-8.002, 5.589, -10.1], [-1.997, 1.437, -9.982], [-11.986, 5.697, -9.955], [-4.016, 5.693, -9.949], [-9.985, 2.821, -8.029], [-6.022, 2.82, -8.028], [-1.998, 2.852, -7.99], [-8.003, 4.253, -8.015], [-11.996, 4.247, -7.988], [-4.007, 4.242, -7.982], [-2.001, 1.415, -6.004], [-10.006, 1.415, -6.004], [-6.004, 1.415, -6.004], [0.0, 0.0, -6.004], [-8.005, 0.0, -6.004], [-4.002, 0.0, -6.004], [0.0, 4.245, -4.002], [-8.005, 4.245, -4.002], [-4.002, 4.245, -4.002], [-10.006, 2.83, -4.002], [-6.004, 2.83, -4.002], [-2.001, 2.83, -4.002], [-10.006, 1.415, -2.001], [-6.004, 1.415, -2.001], [-2.001, 1.415, -2.001], [-8.005, 0.0, -2.001], [-4.002, 0.0, -2.001], [0.0, 0.0, -2.001], [-8.005, 4.245, 0.0], [-4.002, 4.245, 0.0], [0.0, 4.245, 0.0], [-6.004, 2.83, 0.0], [-2.001, 2.83, 0.0], [-10.006, 2.83, 0.0], [-6.004, 1.415, 2.001], [-2.001, 1.415, 2.001], [-10.006, 1.415, 2.001], [-4.002, 0.0, 2.001], [0.0, 0.0, 2.001], [-8.005, 0.0, 2.001], [-4.002, 4.245, 4.002], [0.0, 4.245, 4.002], [-8.005, 4.245, 4.002], [-2.001, 2.83, 4.002], [-10.006, 2.83, 4.002], [-6.004, 2.83, 4.002], [-2.001, 1.415, 6.004], [-10.006, 1.415, 6.004], [-6.004, 1.415, 6.004], [0.0, 0.0, 6.004], [-8.005, 0.0, 6.004], [-4.002, 0.0, 6.004], [-11.995, 4.22, 7.973], [-8.009, 4.217, 8.009], [-4.009, 4.26, 8.004], [-2.0, 2.871, 7.99], [-5.986, 2.807, 8.039], [-10.024, 2.778, 8.046], [-8.018, 0.362, 9.558], [-12.0, 5.668, 9.882], [-4.092, 5.74, 9.94], [-1.983, 1.442, 9.998], [-6.032, 1.526, 10.133], [-10.03, 1.471, 10.128], [-3.857, 4.316, 11.977], [-0.335, 4.404, 11.991], [-0.803, 2.126, 12.066], [-6.728, 4.276, 13.465], [-0.663, 1.334, 13.409], [-3.853, 1.451, 13.492], [-6.749, 1.479, 13.502], [-9.513, 4.375, 13.546], [-2.333, 0.364, 13.505], [-9.508, 1.487, 13.58], [-5.355, 2.737, 13.641], [-10.76, 5.811, 13.643], [-5.405, 5.746, 13.687], [-8.217, 2.986, 13.722], [-8.07, 5.716, 13.786], [-0.763, 1.592, 15.342], [-2.138, 2.965, 15.372], [-2.146, 5.692, 15.376], [-3.52, 1.602, 15.511], [-11.273, 2.917, 15.463], [-11.21, 5.724, 15.475], [-6.624, 4.408, 15.52], [-5.135, 2.92, 15.54], [-9.783, 4.21, 15.565], [-5.057, 5.711, 15.577], [-9.798, 1.656, 15.6], [-6.624, 1.376, 15.582], [-8.147, 2.902, 15.612], [-8.204, 5.741, 15.645], [-3.554, 4.231, 15.711], [-0.691, 4.199, 15.71], [-6.626, 1.524, 17.605], [-3.693, 1.529, 17.582], [-0.643, 1.491, 17.549], [-9.65, 1.488, 17.63], [-6.717, 4.318, 17.585], [-3.602, 4.344, 17.612], [-0.648, 4.36, 17.58], [-9.66, 4.335, 17.603], [-5.153, 3.051, 17.6], [-2.119, 2.828, 17.472], [-11.133, 2.895, 17.524], [-8.245, 2.855, 17.691], [-5.211, 5.688, 17.646], [-2.189, 5.863, 17.434], [-11.135, 5.859, 17.504], [-8.084, 5.784, 17.717], [-5.034, 5.746, 19.637], [-2.214, 5.761, 19.553], [-11.099, 5.759, 19.598], [-8.265, 5.751, 19.68], [-5.219, 2.917, 19.609], [-2.056, 2.919, 19.562], [-11.266, 2.927, 19.601], [-8.06, 2.914, 19.639], [-3.604, 1.646, 19.718], [-0.67, 1.374, 19.732], [-9.689, 1.679, 19.726], [-6.64, 1.321, 19.615], [-3.623, 4.176, 19.691], [-0.662, 4.479, 19.723], [-9.682, 4.179, 19.662], [-6.639, 4.506, 19.607], [-3.567, 4.34, 21.66], [-0.695, 4.343, 21.713], [-9.69, 4.365, 21.702], [-6.673, 4.302, 21.632], [-3.678, 1.506, 21.708], [-0.593, 1.521, 21.752], [-9.685, 1.518, 21.729], [-6.66, 1.48, 21.667], [-2.104, 5.86, 21.568], [-11.23, 5.702, 21.596], [-8.141, 5.683, 21.696], [-5.179, 5.649, 21.639], [-2.134, 2.826, 21.575], [-11.128, 3.001, 21.603], [-8.254, 2.962, 21.587], [-5.106, 2.996, 21.602]]}, "structure_relaxed_in_r2scan": {"lattice_angstrom": [[0.0, 5.66, 0.0], [-12.007, 0.0, 0.0], [3.036, -1.925, 42.649]], "species": ["N", "N", "N", "N", "N", "N", "V", "N", "V", "N", "V", "V", "V", "V", "V", "V", "V", "V", "V", "V", "V", "N", "N", "V", "V", "V", "N", "N", "N", "N", "N", "N", "Te", "Te", "Te", "Be", "Be", "Te", "Be", "Be", "Be", "Te", "Te", "Te", "Te", "Be", "Te", "Be", "Be", "Be", "Be", "Be", "Te", "Te", "Te", "Te", "Te", "Te", "Be", "Be", "Be", "Te", "Te", "Te", "Be", "Be", "Be", "Te", "Te", "Te", "Be", "Be", "Be", "Te", "Te", "Te", "Be", "Be", "Be", "Te", "Te", "Te", "Be", "Be", "Be", "Te", "Te", "Te", "Be", "Be", "Be", "Te", "Te", "Te", "Be", "Be", "Be", "Te", "Te", "Te", "Be", "Be", "Be", "Be", "Be", "Be", "Te", "Te", "Te", "Te", "Te", "Be", "N", "N", "N", "N", "N", "V", "N", "V", "V", "V", "V", "V", "V", "N", "N", "V", "N", "N", "V", "N", "V", "N", "V", "V", "N", "N", "V", "V", "N", "N", "N", "N", "N", "N", "N", "N", "V", "V", "V", "V", "V", "V", "V", "V", "N", "N", "N", "N", "N", "N", "N", "N", "V", "V", "V", "V", "V", "V", "V", "V", "N", "N", "N", "N", "N", "N", "N", "N", "V", "V", "V", "V", "V", "V", "V", "V"], "cartesian_positions_angstrom": [[-8.177, 4.826, -18.891], [-11.212, 4.836, -18.844], [-8.053, 2.035, -18.92], [-5.01, 4.867, -18.877], [-11.261, 2.008, -18.85], [-5.106, 2.027, -18.805], [-9.675, 0.79, -18.935], [-2.138, 4.836, -18.841], [-6.581, 0.472, -18.93], [-2.2, 2.025, -18.884], [-9.68, 3.301, -18.78], [-0.781, 0.651, -18.742], [-6.513, 3.539, -18.739], [-3.602, 0.645, -18.648], [-0.756, 3.355, -18.663], [-3.58, 3.427, -18.651], [-8.119, 4.755, -17.01], [-11.144, 4.885, -16.985], [-5.296, 4.813, -16.942], [-2.105, 4.673, -16.871], [-8.302, 2.011, -17.019], [-9.654, 0.589, -16.933], [-6.71, 0.592, -16.954], [-1.988, 1.994, -16.818], [-11.057, 2.189, -16.829], [-5.231, 2.25, -16.78], [-3.635, 0.579, -16.824], [-0.618, 0.561, -16.771], [-9.629, 3.506, -16.702], [-6.754, 3.416, -16.669], [-0.574, 3.446, -16.583], [-3.654, 3.425, -16.619], [-10.101, 1.51, -14.099], [-5.903, 1.435, -14.1], [-1.999, 1.467, -13.977], [-11.992, 0.361, -13.457], [-3.988, 0.348, -13.442], [-8.003, 4.291, -12.149], [-9.947, 2.878, -12.041], [-6.074, 2.855, -12.043], [-2.004, 2.904, -11.934], [-11.997, 4.246, -11.925], [-4.023, 4.23, -11.908], [-9.991, 1.415, -10.038], [-6.024, 1.412, -10.033], [-8.007, 5.589, -10.096], [-2.001, 1.43, -9.979], [-11.992, 5.69, -9.943], [-4.021, 5.691, -9.938], [-9.989, 2.819, -8.026], [-6.03, 2.823, -8.023], [-2.005, 2.852, -7.987], [-8.012, 4.253, -8.016], [-12.001, 4.243, -7.98], [-4.016, 4.24, -7.98], [-2.001, 1.415, -6.004], [-10.006, 1.415, -6.004], [-6.004, 1.415, -6.004], [0.0, 0.0, -6.004], [-8.005, 0.0, -6.004], [-4.002, 0.0, -6.004], [0.0, 4.245, -4.002], [-8.005, 4.245, -4.002], [-4.002, 4.245, -4.002], [-10.006, 2.83, -4.002], [-6.004, 2.83, -4.002], [-2.001, 2.83, -4.002], [-10.006, 1.415, -2.001], [-6.004, 1.415, -2.001], [-2.001, 1.415, -2.001], [-8.005, 0.0, -2.001], [-4.002, 0.0, -2.001], [0.0, 0.0, -2.001], [-8.005, 4.245, 0.0], [-4.002, 4.245, 0.0], [0.0, 4.245, 0.0], [-6.004, 2.83, 0.0], [-2.001, 2.83, 0.0], [-10.006, 2.83, 0.0], [-6.004, 1.415, 2.001], [-2.001, 1.415, 2.001], [-10.006, 1.415, 2.001], [-4.002, 0.0, 2.001], [0.0, 0.0, 2.001], [-8.005, 0.0, 2.001], [-4.002, 4.245, 4.002], [0.0, 4.245, 4.002], [-8.005, 4.245, 4.002], [-2.001, 2.83, 4.002], [-10.006, 2.83, 4.002], [-6.004, 2.83, 4.002], [-2.001, 1.415, 6.004], [-10.006, 1.415, 6.004], [-6.004, 1.415, 6.004], [0.0, 0.0, 6.004], [-8.005, 0.0, 6.004], [-4.002, 0.0, 6.004], [-12.002, 4.219, 7.977], [-8.013, 4.202, 7.991], [-4.005, 4.26, 8.015], [-2.003, 2.861, 8.004], [-5.983, 2.809, 8.022], [-10.029, 2.786, 8.029], [-8.01, 0.354, 9.512], [-11.99, 5.673, 9.886], [-4.082, 5.734, 9.966], [-1.977, 1.433, 10.024], [-6.03, 1.508, 10.091], [-10.023, 1.455, 10.091], [-3.875, 4.303, 12.01], [-0.309, 4.431, 12.011], [-0.799, 2.152, 12.104], [-6.677, 4.281, 13.624], [-0.66, 1.358, 13.459], [-3.82, 1.472, 13.558], [-6.693, 1.493, 13.62], [-9.494, 4.435, 13.587], [-2.336, 0.352, 13.533], [-9.485, 1.508, 13.656], [-5.308, 2.746, 13.781], [-10.737, 5.844, 13.701], [-5.355, 5.738, 13.795], [-8.241, 2.997, 13.862], [-8.018, 5.76, 13.892], [-0.837, 1.586, 15.364], [-2.107, 2.993, 15.396], [-2.135, 5.682, 15.402], [-3.483, 1.588, 15.552], [-11.279, 2.904, 15.549], [-11.179, 5.745, 15.548], [-6.609, 4.516, 15.709], [-5.109, 2.913, 15.655], [-9.74, 4.184, 15.586], [-4.987, 5.731, 15.657], [-9.759, 1.737, 15.7], [-6.608, 1.339, 15.765], [-8.085, 2.933, 15.744], [-8.237, 5.766, 15.739], [-3.519, 4.246, 15.79], [-0.625, 4.265, 15.762], [-6.655, 1.505, 17.734], [-3.548, 1.537, 17.647], [-0.662, 1.512, 17.564], [-9.669, 1.543, 17.699], [-6.562, 4.35, 17.73], [-3.614, 4.33, 17.715], [-0.659, 4.382, 17.69], [-9.733, 4.34, 17.631], [-5.076, 2.81, 17.757], [-2.029, 2.924, 17.519], [-11.212, 2.936, 17.615], [-8.162, 3.082, 17.782], [-5.079, 5.836, 17.653], [-2.15, 5.763, 17.516], [-11.237, 5.841, 17.648], [-8.159, 5.608, 17.679], [-5.004, 5.775, 19.69], [-2.174, 5.789, 19.611], [-11.082, 5.768, 19.629], [-8.274, 5.752, 19.672], [-5.208, 2.918, 19.7], [-2.017, 2.942, 19.643], [-11.256, 2.948, 19.65], [-8.031, 2.947, 19.7], [-3.576, 1.687, 19.772], [-0.622, 1.411, 19.724], [-9.652, 1.711, 19.77], [-6.643, 1.283, 19.756], [-3.595, 4.152, 19.78], [-0.668, 4.493, 19.853], [-9.672, 4.163, 19.681], [-6.618, 4.581, 19.796], [-3.611, 4.371, 21.722], [-0.574, 4.258, 21.818], [-9.659, 4.338, 21.759], [-6.634, 4.363, 21.739], [-3.517, 1.497, 21.796], [-0.604, 1.512, 21.779], [-9.683, 1.435, 21.825], [-6.672, 1.567, 21.792], [-1.963, 5.714, 21.622], [-11.278, 5.703, 21.566], [-8.126, 5.824, 21.636], [-5.14, 5.914, 21.685], [-2.116, 2.992, 21.686], [-11.012, 2.854, 21.603], [-8.286, 2.864, 21.603], [-5.037, 2.81, 21.652]]}}, {"contact_face": "(110)", "contact_strains_percent": [-2.4, -2.4], "area_angstrom2": 68.0, "formula": "Be41N53Te39V51", "electron_barrier_eV": 2.03, "hole_barrier_eV": 0.38, "interface_energy_J_per_m2": 1.37, "rough_electron_barriers_at_the_semiconductors_upper_and_lower_faces_from_the_field_in_its_middle_eV": [1.72, 2.34], "k_mesh": [4, 4, 1], "largest_force_eV_per_angstrom": 0.11, "relaxation_settled": true, "thickest_mixed_layer_angstrom": 0.7, "contact_atoms": 104, "contact_atoms_over_3.6_angstrom_from_the_semiconductors": 60, "structure_from_the_learned_potential": {"lattice_angstrom": [[4.002, 5.66, 0.0], [-8.005, 5.66, 0.0], [2.865, -2.36, 39.864]], "species": ["V", "N", "V", "V", "V", "N", "V", "N", "N", "N", "N", "V", "V", "V", "N", "N", "N", "N", "N", "N", "V", "V", "V", "V", "V", "V", "N", "V", "V", "N", "N", "V", "N", "N", "N", "Be", "Be", "Be", "Be", "Te", "Te", "Te", "Te", "Te", "Te", "Be", "Be", "Be", "Be", "Be", "Be", "Te", "Te", "Te", "Te", "Te", "Te", "Be", "Be", "Be", "Te", "Te", "Te", "Be", "Be", "Be", "Te", "Te", "Te", "Be", "Be", "Be", "Te", "Te", "Te", "Be", "Be", "Be", "Te", "Te", "Te", "Be", "Be", "Be", "Te", "Te", "Te", "Be", "Be", "Be", "Te", "Te", "Te", "Be", "Be", "Be", "Te", "Te", "Te", "Be", "Be", "Be", "Be", "Be", "Te", "Be", "Te", "Te", "Te", "Te", "Be", "Te", "Be", "Be", "N", "N", "N", "V", "N", "N", "V", "V", "Be", "V", "V", "V", "N", "V", "N", "V", "N", "N", "N", "N", "V", "V", "V", "N", "N", "V", "V", "V", "N", "V", "V", "N", "N", "N", "N", "N", "N", "N", "N", "N", "V", "V", "V", "V", "V", "V", "N", "N", "N", "N", "N", "N", "V", "V", "V", "V", "V", "V", "N", "N", "N", "N", "N", "N", "V", "V", "V", "V", "V", "V"], "cartesian_positions_angstrom": [[-3.718, 8.382, -17.298], [-4.269, 10.383, -17.292], [-2.431, 4.626, -17.227], [-6.226, 7.489, -17.334], [-4.86, 3.74, -17.272], [1.016, 3.72, -17.178], [0.472, 5.645, -17.254], [-5.552, 5.642, -17.102], [-0.284, 7.505, -17.085], [-2.981, 6.568, -17.175], [-1.649, 2.837, -17.143], [2.903, 6.598, -17.181], [2.345, 4.373, -15.88], [-7.03, 5.166, -15.731], [-2.319, 8.93, -15.823], [-4.933, 8.009, -15.762], [0.377, 1.422, -15.851], [-0.979, 5.123, -15.724], [1.709, 6.18, -15.707], [-3.628, 4.221, -15.651], [-1.698, 7.035, -15.601], [-0.426, 3.23, -15.443], [-4.202, 6.132, -15.406], [-2.897, 2.363, -15.411], [-6.316, 7.507, -14.605], [0.369, 5.605, -14.486], [-4.324, 10.384, -14.414], [-3.521, 8.398, -14.392], [-5.008, 3.796, -14.343], [1.135, 3.717, -14.308], [-5.773, 5.698, -14.164], [-2.355, 4.773, -14.184], [-0.324, 7.491, -14.159], [-1.634, 2.783, -14.013], [-2.893, 6.647, -13.939], [2.469, 4.177, -13.437], [-3.078, 10.71, -13.366], [-1.47, 6.922, -13.119], [-1.822, 2.909, -12.373], [-0.298, 4.843, -11.981], [-3.925, 4.112, -11.932], [-4.111, 9.503, -11.603], [-6.058, 7.036, -10.135], [-2.015, 7.179, -10.007], [2.106, 7.14, -10.137], [-4.013, 5.739, -9.983], [-0.01, 5.917, -9.814], [-3.975, 11.324, -9.844], [-6.016, 8.401, -8.085], [-1.975, 2.857, -8.062], [-2.016, 8.518, -7.995], [-3.995, 4.251, -8.01], [0.04, 4.26, -8.017], [-4.04, 9.874, -7.919], [-2.001, 7.075, -6.004], [-6.004, 7.075, -6.004], [-2.001, 1.415, -6.004], [-4.002, 5.66, -6.004], [-8.005, 5.66, -6.004], [0.0, 5.66, -6.004], [-4.002, 4.245, -4.002], [-4.002, 9.905, -4.002], [0.0, 4.245, -4.002], [-2.001, 8.49, -4.002], [-6.004, 8.49, -4.002], [-2.001, 2.83, -4.002], [-2.001, 7.075, -2.001], [-6.004, 7.075, -2.001], [-2.001, 1.415, -2.001], [-4.002, 5.66, -2.001], [-8.005, 5.66, -2.001], [0.0, 5.66, -2.001], [-4.002, 4.245, 0.0], [-4.002, 9.905, 0.0], [0.0, 4.245, 0.0], [-2.001, 8.49, 0.0], [-6.004, 8.49, 0.0], [-2.001, 2.83, 0.0], [-2.001, 7.075, 2.001], [-6.004, 7.075, 2.001], [-2.001, 1.415, 2.001], [-4.002, 5.66, 2.001], [-8.005, 5.66, 2.001], [0.0, 5.66, 2.001], [-4.002, 4.245, 4.002], [-4.002, 9.905, 4.002], [0.0, 4.245, 4.002], [-2.001, 8.49, 4.002], [-6.004, 8.49, 4.002], [-2.001, 2.83, 4.002], [-2.001, 7.075, 6.004], [-6.004, 7.075, 6.004], [-2.001, 1.415, 6.004], [-4.002, 5.66, 6.004], [-8.005, 5.66, 6.004], [0.0, 5.66, 6.004], [-4.006, 4.189, 7.897], [-3.996, 9.923, 7.962], [-0.006, 4.238, 8.038], [-6.006, 8.536, 8.004], [-2.004, 8.447, 8.063], [-2.0, 2.786, 8.074], [-4.066, 5.811, 9.66], [-7.996, 5.794, 9.883], [-6.016, 7.169, 10.055], [0.036, 5.555, 10.105], [-1.988, 6.953, 10.099], [1.951, 7.103, 10.203], [-4.33, 4.34, 11.483], [-3.855, 9.7, 11.542], [-2.227, 3.328, 12.154], [-0.012, 4.204, 12.248], [-2.72, 7.711, 12.529], [-5.369, 6.664, 12.591], [-4.02, 7.105, 13.45], [-6.646, 6.414, 13.598], [-1.52, 8.064, 13.602], [-2.159, 10.122, 13.712], [-2.722, 3.23, 13.749], [2.511, 5.362, 13.736], [-4.813, 9.291, 13.874], [-3.407, 5.117, 13.899], [0.769, 2.236, 14.053], [1.889, 7.074, 14.053], [-0.314, 8.426, 14.828], [-7.962, 5.726, 14.979], [-0.644, 2.026, 15.051], [-5.24, 6.642, 15.097], [-2.027, 5.649, 15.082], [-2.842, 7.416, 15.104], [-3.381, 9.455, 15.134], [1.897, 2.904, 15.15], [-4.752, 4.688, 15.188], [0.581, 6.664, 15.266], [1.468, 4.87, 15.348], [-1.546, 3.807, 15.355], [-0.9, 6.127, 16.573], [-1.412, 8.054, 16.557], [-6.714, 6.188, 16.583], [-3.361, 5.292, 16.622], [2.014, 7.21, 16.641], [-2.178, 9.899, 16.72], [-0.034, 4.313, 16.592], [0.468, 2.374, 16.678], [-4.678, 9.0, 16.606], [2.679, 5.268, 16.709], [-4.063, 7.136, 16.739], [-2.725, 3.373, 16.774], [-3.452, 9.46, 18.212], [0.574, 6.661, 18.045], [-6.094, 8.557, 18.057], [-4.763, 4.78, 18.068], [-2.075, 5.696, 18.179], [-0.747, 1.915, 18.238], [-0.194, 8.52, 18.171], [-3.904, 11.423, 18.17], [-2.581, 7.652, 18.159], [-1.231, 3.86, 18.171], [1.157, 4.77, 18.24], [-5.546, 6.64, 18.195], [-4.077, 7.105, 19.607], [-0.051, 4.269, 19.778], [-6.739, 6.153, 19.776], [-1.392, 8.049, 19.745], [-2.731, 3.328, 19.595], [2.599, 5.219, 19.626], [-0.654, 6.174, 19.591], [-4.928, 8.92, 19.651], [-3.56, 5.137, 19.634], [1.757, 7.032, 19.646], [0.684, 2.393, 19.609], [-2.014, 9.947, 19.58], [-4.801, 4.73, 21.174], [-0.779, 1.91, 21.068], [-3.452, 9.458, 21.077], [-2.108, 5.691, 21.019], [0.565, 6.616, 21.2], [-6.127, 8.493, 21.224], [-1.522, 3.795, 21.24], [-5.274, 6.696, 21.179], [0.075, 8.588, 21.185], [1.392, 4.801, 21.205], [-4.198, 11.328, 21.264], [-2.832, 7.582, 21.219]]}, "structure_relaxed_in_r2scan": {"lattice_angstrom": [[4.002, 5.66, 0.0], [-8.005, 5.66, 0.0], [2.769, -2.214, 39.957]], "species": ["V", "N", "V", "V", "V", "N", "V", "N", "N", "N", "N", "V", "V", "V", "N", "N", "N", "N", "N", "N", "V", "V", "V", "V", "V", "V", "N", "V", "V", "N", "N", "V", "N", "N", "N", "Be", "Be", "Be", "Be", "Te", "Te", "Te", "Te", "Te", "Te", "Be", "Be", "Be", "Be", "Be", "Be", "Te", "Te", "Te", "Te", "Te", "Te", "Be", "Be", "Be", "Te", "Te", "Te", "Be", "Be", "Be", "Te", "Te", "Te", "Be", "Be", "Be", "Te", "Te", "Te", "Be", "Be", "Be", "Te", "Te", "Te", "Be", "Be", "Be", "Te", "Te", "Te", "Be", "Be", "Be", "Te", "Te", "Te", "Be", "Be", "Be", "Te", "Te", "Te", "Be", "Be", "Be", "Be", "Be", "Te", "Be", "Te", "Te", "Te", "Te", "Be", "Te", "Be", "Be", "N", "N", "N", "V", "N", "N", "V", "V", "Be", "V", "V", "V", "N", "V", "N", "V", "N", "N", "N", "N", "V", "V", "V", "N", "N", "V", "V", "V", "N", "V", "V", "N", "N", "N", "N", "N", "N", "N", "N", "N", "V", "V", "V", "V", "V", "V", "N", "N", "N", "N", "N", "N", "V", "V", "V", "V", "V", "V", "N", "N", "N", "N", "N", "N", "V", "V", "V", "V", "V", "V"], "cartesian_positions_angstrom": [[-3.629, 8.211, -17.339], [-4.221, 10.221, -17.404], [-2.466, 4.436, -17.33], [-6.161, 7.421, -17.338], [-4.782, 3.552, -17.337], [1.057, 3.626, -17.245], [0.51, 5.589, -17.3], [-5.472, 5.503, -17.21], [-0.221, 7.366, -17.112], [-2.891, 6.375, -17.26], [-1.594, 2.683, -17.265], [2.925, 6.447, -17.22], [2.454, 4.119, -15.98], [-6.901, 5.106, -15.951], [-2.211, 8.783, -15.874], [-4.855, 7.821, -15.811], [0.444, 1.307, -15.939], [-0.885, 4.95, -15.726], [1.777, 6.002, -15.758], [-3.505, 4.096, -15.693], [-1.643, 6.825, -15.656], [-0.426, 3.045, -15.526], [-4.035, 5.989, -15.504], [-2.722, 2.265, -15.498], [-6.245, 7.4, -14.664], [0.519, 5.412, -14.527], [-4.209, 10.198, -14.559], [-3.426, 8.299, -14.473], [-4.942, 3.735, -14.43], [1.244, 3.581, -14.335], [-5.697, 5.569, -14.273], [-2.264, 4.74, -14.19], [-0.244, 7.368, -14.296], [-1.598, 2.713, -14.04], [-2.815, 6.592, -13.945], [2.584, 4.117, -13.502], [-3.014, 10.602, -13.489], [-1.352, 6.928, -13.184], [-1.811, 2.818, -12.41], [-0.299, 4.831, -12.033], [-3.915, 4.047, -11.983], [-4.042, 9.61, -11.637], [-6.035, 7.047, -10.084], [-2.046, 7.174, -9.98], [2.11, 7.122, -10.137], [-4.02, 5.73, -9.953], [-0.027, 5.918, -9.836], [-3.961, 11.341, -9.808], [-6.008, 8.416, -8.058], [-1.98, 2.859, -8.05], [-2.025, 8.509, -7.976], [-4.004, 4.237, -8.014], [0.036, 4.26, -8.032], [-4.035, 9.874, -7.917], [-2.001, 7.075, -6.004], [-6.004, 7.075, -6.004], [-2.001, 1.415, -6.004], [-4.002, 5.66, -6.004], [-8.005, 5.66, -6.004], [0.0, 5.66, -6.004], [-4.002, 4.245, -4.002], [-4.002, 9.905, -4.002], [0.0, 4.245, -4.002], [-2.001, 8.49, -4.002], [-6.004, 8.49, -4.002], [-2.001, 2.83, -4.002], [-2.001, 7.075, -2.001], [-6.004, 7.075, -2.001], [-2.001, 1.415, -2.001], [-4.002, 5.66, -2.001], [-8.005, 5.66, -2.001], [0.0, 5.66, -2.001], [-4.002, 4.245, 0.0], [-4.002, 9.905, 0.0], [0.0, 4.245, 0.0], [-2.001, 8.49, 0.0], [-6.004, 8.49, 0.0], [-2.001, 2.83, 0.0], [-2.001, 7.075, 2.001], [-6.004, 7.075, 2.001], [-2.001, 1.415, 2.001], [-4.002, 5.66, 2.001], [-8.005, 5.66, 2.001], [0.0, 5.66, 2.001], [-4.002, 4.245, 4.002], [-4.002, 9.905, 4.002], [0.0, 4.245, 4.002], [-2.001, 8.49, 4.002], [-6.004, 8.49, 4.002], [-2.001, 2.83, 4.002], [-2.001, 7.075, 6.004], [-6.004, 7.075, 6.004], [-2.001, 1.415, 6.004], [-4.002, 5.66, 6.004], [-8.005, 5.66, 6.004], [0.0, 5.66, 6.004], [-4.0, 4.186, 7.899], [-3.992, 9.92, 7.96], [0.003, 4.24, 8.052], [-6.001, 8.538, 7.985], [-1.998, 8.448, 8.046], [-1.995, 2.793, 8.059], [-4.058, 5.788, 9.672], [-7.981, 5.784, 9.878], [-6.007, 7.15, 10.009], [0.053, 5.583, 10.101], [-1.978, 6.934, 10.075], [1.975, 7.101, 10.195], [-4.328, 4.306, 11.483], [-3.826, 9.686, 11.528], [-2.208, 3.299, 12.159], [0.02, 4.17, 12.314], [-2.681, 7.667, 12.514], [-5.364, 6.632, 12.558], [-3.997, 7.066, 13.402], [-6.627, 6.385, 13.568], [-1.521, 8.06, 13.596], [-2.167, 10.071, 13.703], [-2.688, 3.179, 13.733], [2.586, 5.329, 13.75], [-4.775, 9.275, 13.88], [-3.354, 5.062, 13.878], [0.783, 2.196, 14.076], [1.942, 7.012, 14.055], [-0.288, 8.393, 14.809], [-7.844, 5.666, 14.94], [-0.595, 1.973, 15.087], [-5.176, 6.6, 15.068], [-1.984, 5.636, 15.046], [-2.847, 7.384, 15.082], [-3.372, 9.398, 15.191], [1.919, 2.83, 15.145], [-4.722, 4.648, 15.142], [0.584, 6.63, 15.248], [1.445, 4.828, 15.309], [-1.491, 3.788, 15.312], [-0.897, 6.123, 16.586], [-1.411, 8.011, 16.491], [-6.681, 6.094, 16.533], [-3.29, 5.253, 16.607], [2.025, 7.107, 16.591], [-2.092, 9.822, 16.795], [-0.034, 4.256, 16.602], [0.566, 2.277, 16.733], [-4.722, 8.901, 16.622], [2.676, 5.184, 16.688], [-4.047, 7.068, 16.712], [-2.716, 3.316, 16.703], [-3.406, 9.44, 18.206], [0.587, 6.604, 18.014], [-6.069, 8.49, 18.082], [-4.714, 4.714, 18.074], [-2.054, 5.634, 18.179], [-0.761, 1.875, 18.22], [-0.247, 8.406, 18.135], [-3.918, 11.431, 18.145], [-2.552, 7.591, 18.125], [-1.271, 3.758, 18.122], [1.147, 4.705, 18.193], [-5.604, 6.526, 18.165], [-4.099, 7.059, 19.561], [-0.081, 4.233, 19.752], [-6.776, 6.114, 19.782], [-1.423, 8.008, 19.733], [-2.771, 3.285, 19.589], [2.567, 5.172, 19.586], [-0.616, 6.152, 19.602], [-4.932, 8.873, 19.678], [-3.608, 5.115, 19.651], [1.686, 6.991, 19.659], [0.68, 2.381, 19.622], [-1.955, 9.948, 19.65], [-4.789, 4.7, 21.235], [-0.798, 1.865, 21.049], [-3.453, 9.407, 21.111], [-2.115, 5.657, 21.052], [0.55, 6.556, 21.248], [-6.152, 8.461, 21.244], [-1.583, 3.751, 21.246], [-5.276, 6.661, 21.194], [0.007, 8.502, 21.192], [1.412, 4.749, 21.242], [-4.294, 11.215, 21.215], [-2.906, 7.482, 21.171]]}}], "notes_on_the_results": {"notes": ["the relaxation of cell 2 stopped before it had settled, so those values aren't a fully relaxed interface's", "at this strain the contact's ideal crystal is unstable, and distorts in the cell as it does in the bulk; the interface energy is rough, since a thin film needn't distort just as that bulk does, and each 0.03 eV an atom between them is worth about 0.4 J/m², or 29% of the interface energy", "the search could add or remove atoms at the chemical potentials given, as if from a reservoir, and the interface energy includes what that gained; had the two crystals been their only source, with pure elements left over, the same cells would give 1.49 J/m², or less if those elements reacted in turn"]}, "run_times": ["structure search with the learned potential PET-MAD, 4 runs (123 to 239 atoms): 495 to 1,672 s each on 16 vCPUs (AMD EPYC).", "r²SCAN relaxation in our DFT code, 3 runs (123 to 188 atoms): 388 to 1,130 s each on 16 vCPUs (AMD EPYC).", "r²SCAN single point in our DFT code (123 atoms): 408 s on 16 vCPUs (AMD EPYC).", "r²SCAN single point in our DFT code, 2 runs (184 to 188 atoms): 285 to 316 s each on 16 vCPUs (AMD EPYC).", "r²SCAN single points of the bulk references in our DFT code (2 atoms): 15 s on 16 vCPUs (Intel Xeon).", "relaxation of the strained bulk contact with the learned potential PET-MAD, 3 runs (2 atoms): 22 to 24 s each on 4 vCPUs (AMD EPYC).", "relaxations of a shaken bulk supercell with the learned potential PET-MAD, 3 runs (48 to 72 atoms): 57 to 70 s each on 16 vCPUs (AMD EPYC).", "r²SCAN relaxation of a bulk supercell of the contact in our DFT code, 3 runs (48 to 72 atoms): 92 to 120 s each on 16 vCPUs (AMD EPYC, Intel Xeon).", "r²SCAN single point of a bulk supercell of the contact in our DFT code, 6 runs (48 to 72 atoms): 28 to 424 s each on 16 vCPUs (AMD EPYC, Intel Xeon)."]}